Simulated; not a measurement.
{"formula": "Cs3KTh2Te6", "space_group": "C2/m", "property": "Bader charges", "method": {"name": "r²SCAN+rVV10, with Bader's analysis of the density", "program": "our DFT code", "known_error": "In our tests on over 100 crystals, our DFT code's and VASP's mean charges of an element differed by 0.01 e in the median, and by about 0.3 e at most, in perchlorates, where our DFT code's match a calculation with all the electrons."}, "notes": ["A Bader charge is not an oxidation state: in a salt it's usually smaller, and in an alloy it also counts how the atoms share the space.", "Our own script averages the atoms' charges, and gives any maximum of the density on a bond between two like atoms of a non-metal or metalloid to those atoms.", "The values leave out spin–orbit coupling.", "The remaining notes are on the crystal's structure and ground state.", "The gap in r²SCAN+rVV10 is typically 20 to 30% too narrow, by our tests.", "With spin–orbit coupling a gap in r²SCAN+rVV10 is usually too narrow, so it needn't be nearer the real one than the gap without."], "values": {"mean_charges_e": {"Cs": 0.76, "K": 0.79, "Th": 2.06, "Te": -1.2}, "mean_basin_volumes_Å3": {"Cs": 41.6, "K": 22.4, "Th": 24.8, "Te": 53.6}}, "structure": {"cell": {"a": 22.329, "b": 4.695, "c": 10.486, "beta": 108.77}, "sites": [["Cs", "2a", 0, 0, 0], ["Cs", "4i", 0.3464, 0, 0.6713], ["K", "2c", 0, 0, 0.5], ["Th", "4i", 0.3344, 0, 0.171], ["Te", "4i", 0.1721, 0, 0.6334], ["Te", "4i", 0.1803, 0, 0.0484], ["Te", "4i", 0.4746, 0, 0.2481]], "relaxed_in": "r²SCAN+rVV10", "starting_structure": "a calculated one from the Alexandria database"}, "ground_state": {"method": "r²SCAN+rVV10", "program": "our DFT code", "energy_above_hull_meV_per_atom": 13, "magnetic_order": "none"}, "run_times": {"this_property": ["Our DFT code, r²SCAN+rVV10 single point with Bader charges (12 atoms, 80 k-points): 9 s on 16 vCPUs (AMD EPYC)."]}}